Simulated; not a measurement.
{"formula": "Ca2MgAu4Al3", "space_group": "P-4m2", "property": "Mössbauer parameters", "of": {"nucleus": "197Au"}, "method": {"name": "r²SCAN", "program": "dft", "known_error": "Those of linear gold(I) were 11 to 38% too small, and those of square-planar gold(III) up to 1.9 mm/s off, most of all where the measured one is near zero."}, "notes": ["Spin–orbit coupling is left out, which can move the gradients at and beside Au. In our tests it moved some heavy elements' by next to nothing, and Bi's in Bi₂Se₃ by over half.", "The line was fitted to shifts from −1.47 to +2.45 mm/s, so one outside that range may be further off."], "caution": "Some of these results are doubtful; see the notes after them.", "structure": {"cell": {"a": 4.428, "c": 10.564}, "sites": [["Ca", "2g", 0, 0.5, 0.2592], ["Mg", "1a", 0, 0, 0], ["Au", "1c", 0.5, 0.5, 0.5], ["Au", "1d", 0, 0, 0.5], ["Au", "2g", 0, 0.5, 0.8608], ["Al", "1b", 0.5, 0.5, 0], ["Al", "2g", 0, 0.5, 0.6245]], "relaxed_in": "r²SCAN", "starting_structure": "a calculated one from the Alexandria database"}, "values": {"sites": {"Au1": {"isomer_shift_mm_per_s": null, "quadrupole_splitting_mm_per_s": 0.19}, "Au2": {"isomer_shift_mm_per_s": null, "quadrupole_splitting_mm_per_s": 0.46, "Vzz_1e21_V_per_m2": 4.36, "asymmetry": 0, "Vzz_axis": "along c"}, "Au3": {"isomer_shift_mm_per_s": null, "quadrupole_splitting_mm_per_s": 1.7, "Vzz_1e21_V_per_m2": 16.0, "asymmetry": 0.18, "Vzz_axis": "at right angles to c"}}}, "ground_state": {"method": "r²SCAN", "program": "dft", "energy_above_hull_meV_per_atom": 28, "magnetic_order": "none"}, "notes_on_the_results": {"notes": ["The parameters are for atoms at rest. Velocities are for the γ ray of 77.3 keV. The splitting has the sign of eQVzz, for the ground level's tabulated quadrupole moment Q of +547 mb (Stone, IAEA, INDC(NDS)-0833, 2021). A site's number counts its element's sites in the structure's order.", "At Au1 the isomer shift comes out as +4.54 mm/s.", "At Au1, a coarser mesh of k-points changes the quadrupole splitting by 0.05 mm/s.", "So its gradient, in 10²¹ V/m², isn't given as a value: Vzz = +1.82 along c and η = 0.", "At Au2 the isomer shift comes out as +4.53 mm/s.", "At Au3 the isomer shift comes out as +6.09 mm/s.", "By Löwdin's projections in the DFT code, Au1's d orbitals hold 9.62 electrons, and dxy + dx²−y² − (dxz + dyz)/2 − dz² is 0.00, with z along the axis of Vzz; Au2's d orbitals hold 9.62 electrons, and dxy + dx²−y² − (dxz + dyz)/2 − dz² is 0.00, with z along the axis of Vzz; Au3's d orbitals hold 9.66 electrons, and dxy + dx²−y² − (dxz + dyz)/2 − dz² is −0.05, with z along the axis of Vzz. These counts move charge from anions to cations, so they compare only between sites with like neighbours, and to about 0.03 electron. A positive imbalance makes Vzz more positive, but uneven p orbitals, which aren't counted, often outweigh it.", "The isomer shift is against a source in Pt, from the density at the nucleus by a straight line that is fitted to the measured shifts of 12 sites. It misses those by nearly a fifth of their range, so the shift isn't given as a value."]}, "run_times": {"this_property": ["r²SCAN single point with electric field gradients (10 atoms, 1,960 k-points): 3.3 min on 4 vCPUs (Intel Xeon).", "r²SCAN single point with electric field gradients on a coarser k-mesh as a check (10 atoms, 968 k-points): 82 s on 4 vCPUs (Intel Xeon).", "r²SCAN single point (10 atoms, 432 k-points): 40 s on 4 vCPUs (AMD EPYC).", "Together these used 21 vCPU-minutes."]}}